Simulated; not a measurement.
{"formula": "LiMnBO3", "space_group": "P-6", "property": "dielectric response", "method": {"name": "r²SCAN+U (U = 1.7 eV on Mn) finite displacements for the vibrations and the Born charges, by forces and Berry phases, and HSE06 perturbation theory for the electronic permittivity, at 0 K, in its magnetic order and averaged over that order's domains", "program": "dft", "known_error": "In our tests of this method on magnetic insulators in which HSE06 gave a value, most of them with a U, the electronic permittivity was typically 5% from the measured one (12 crystals, whose mean errors reached 10%), and the static one typically 7% (15, many measured at room temperature, whose mean errors reached 21%)."}, "notes": ["Perturbation theory here doesn't take r²SCAN with spin, so the electronic permittivity is HSE06's, on the same structure.", "The indices and the reflectance, at normal incidence, hold well below the gap and above the vibrations, and the polarisability is by Clausius and Mossotti's relation. A single permittivity is a mean over directions, and the single index and the reflectance follow from the mean electronic permittivity. The principal indices are listed lowest first, and the birefringence is their spread.", "Tensors have x along a and y in the plane of a and b, and a Born tensor is that of the atom at its site's listed position, with a row for each direction of the field. An element's sites are numbered in the structure's order.", "The listed frequencies are harmonic, at Γ and transverse, with each degenerate set given once. Stability away from Γ wasn't calculated.", "The static permittivity is for a cell that keeps its shape, so it leaves out any part from a piezoelectric strain.", "The remaining notes are on the crystal's structure and ground state.", "In our tests on oxides of divalent Mn or Ni, the gap in r²SCAN with a U was mostly too narrow, by up to 1.8 eV.", "r²SCAN+U can choose the wrong magnetic order, or give one to a crystal that really has none."], "structure": {"cell": {"a": 8.17, "c": 3.132}, "sites": [["Li", "3j", 0.3666, 0.049, 0], ["Mn", "3k", 0.0369, 0.6927, 0.5], ["B", "1a", 0, 0, 0], ["B", "1c", "1/3", "2/3", 0], ["B", "1f", "2/3", "1/3", 0.5], ["O", "3j", 0.0894, 0.8949, 0], ["O", "3j", 0.1388, 0.5833, 0], ["O", "3k", 0.4724, 0.2165, 0.5]], "relaxed_in": "r²SCAN+U (U = 1.7 eV on Mn)", "starting_structure": "a measured one from the Crystallography Open Database"}, "values": {"static_permittivity": 7.14, "electronic_permittivity": 2.96, "ionic_permittivity": 4.18, "refractive_index": 1.72, "principal_refractive_indices": [1.688, 1.737, 1.737], "birefringence": 0.049, "reflectance_below_the_gap": 0.07, "electronic_polarisability_Å3_per_formula_unit": 5.7, "static_permittivity_tensor": [[7.19, 0, 0], [0, 7.19, 0], [0, 0, 7.05]], "electronic_permittivity_tensor": [[3.02, 0, 0], [0, 3.02, 0], [0, 0, 2.85]], "born_charges_e": [{"site": "Li", "mean": 1.04, "tensor": [[1.04, 0.03, 0], [-0.02, 1.12, 0], [0, 0, 0.96]]}, {"site": "Mn", "mean": 2.26, "tensor": [[2.16, -0.26, 0], [0.05, 2.16, 0], [0, 0, 2.47]]}, {"site": "B1", "mean": 2.11, "tensor": [[2.89, 0.33, 0], [-0.33, 2.89, 0], [0, 0, 0.56]]}, {"site": "B2", "mean": 2.0, "tensor": [[2.75, 0.32, 0], [-0.32, 2.75, 0], [0, 0, 0.5]]}, {"site": "B3", "mean": 1.99, "tensor": [[2.62, 0.38, 0], [-0.38, 2.62, 0], [0, 0, 0.71]]}, {"site": "O1", "mean": -1.82, "tensor": [[-2.02, 0.64, 0], [0.67, -1.99, 0], [0, 0, -1.44]]}, {"site": "O2", "mean": -1.79, "tensor": [[-2.43, -0.26, 0], [-0.06, -1.48, 0], [0, 0, -1.47]]}, {"site": "O3", "mean": -1.73, "tensor": [[-2.39, -0.38, 0], [-0.18, -1.67, 0], [0, 0, -1.12]]}], "infrared_active_frequencies_cm-1": [152, 156, 170, 262, 272, 279, 313, 397, 446, 468, 610, 627, 644, 714, 715, 720, 1232, 1289, 1341], "permittivity_that_each_adds": [0.11, 0.03, 0.0, 1.26, 0.89, 0.2, 0.0, 0.29, 0.1, 0.72, 0.01, 0.02, 0.01, 0.0, 0.06, 0.04, 0.43, 0.0, 0.01], "other_optical_frequencies_cm-1": [68, 96, 137, 139, 192, 277, 299, 349, 376, 401, 479, 494, 921, 932, 950], "highest_polar_longitudinal_frequency_cm-1": 1379}, "ground_state": {"method": "r²SCAN+U", "program": "dft", "energy_above_hull_meV_per_atom": 0, "magnetic_order": "antiferromagnetic"}, "notes_on_the_results": {"notes": ["Of the 4.18 that the ions add to the mean permittivity, 1.26 comes from the vibration at 262 cm⁻¹ (kinetic energy 43% Mn and 42% O), 0.89 from that at 272 cm⁻¹ (49% O, 36% Mn and 14% B) and 0.72 from that at 468 cm⁻¹ (86% Li and 13% O). The lowest vibration that adds 0.1 or more is at 152 cm⁻¹ (57% O, 18% Mn, 14% B and 11% Li), and adds 0.11. The polar vibrations' mean frequency, weighted by what each adds and taken over inverse squares, is 305 cm⁻¹.", "The lowest optical vibration's kinetic energy is 61% Mn and 39% O, and the highest one's 72% B and 27% O.", "For comparison, the crystal was relaxed again and calculated wholly in PBEsol, with a U of 3.9 eV on Mn. Its volume there is 0.2% larger. Its gap on the k-mesh is then 2.93 eV. That gives a mean electronic permittivity of 3.24 and a static one of 7.57, with the lowest vibration at 67 cm⁻¹. That relaxation, and any run in PBEsol with phonons or Berry phases, count in this record's times, but not in its values."]}, "run_times": {"this_property": ["r²SCAN+U finite-difference Γ-point phonons with their ground state (36 atoms, 36 k-points, spin-polarised): 15 min on 16 vCPUs (AMD EPYC).", "r²SCAN+U single point with Berry-phase polarisation, 73 runs (36 atoms, 48 k-points, spin-polarised): 16 to 37 s each on 16 vCPUs (AMD EPYC), summing to 35 min.", "HSE06 single point (36 atoms, 9 k-points, spin-polarised): 27 s on 16 vCPUs (AMD EPYC).", "HSE06 DFPT permittivity and Born charges with their ground state (36 atoms, 9 k-points, further k-points of its own for the field's response, spin-polarised): 3.3 min on 32 vCPUs (AMD EPYC).", "PBEsol+U single point, 2 runs (36 atoms, spin-polarised): 14 s (36 k-points) and 23 s (120 k-points) on 16 vCPUs (AMD EPYC).", "PBEsol+U relaxation (36 atoms, 36 k-points, spin-polarised, 5 steps): 16 s on 16 vCPUs (AMD EPYC).", "PBEsol+U single point with band energies, 2 runs (36 atoms, 120 k-points, spin-polarised): 40 s (bands at 15 k-points) and 68 s (bands at 74 k-points) on 16 vCPUs (AMD EPYC).", "PBEsol+U DFPT Γ-point phonons, permittivity and Born charges with their ground state (36 atoms, 50 k-points, further k-points of its own for the field's response, spin-polarised): 6.6 min on 16 vCPUs (AMD EPYC).", "Together these used 18 vCPU-hours."]}}